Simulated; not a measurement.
{"formula": "KCaDyCl6", "space_group": "P-31c", "property": "refractive index and optical absorption", "method": {"name": "r²SCAN+rVV10 by independent particles, moved to HSE06's gap, without excitons, local fields, phonons or spin–orbit coupling", "program": "our DFT code", "known_error": "We have no test with 4f electrons held in the core, and in our tests on 54 other crystals with direct gaps over 1.2 eV, it missed the refractive index measured below the gap by 3% on average."}, "notes": ["The 4f electrons of Dy are held in the core, so every transition from or to them is missing, and the real crystal can absorb light below these onsets.", "The onsets rest on HSE06's gap, which is too narrow in such halides, and leave out excitons, which lower a real edge and so take back part of that error. In our tests on five, that gap lay from 1.5 eV under the measured edge of absorption to 0.3 above it.", "The remaining notes are on the crystal's structure and ground state.", "Dy is calculated as trivalent, with its 4f electrons held in the core, so their moment and levels are left out. Its PAW file is pslibrary's, regenerated with an added f projector that was set by agreement with VASP.", "The gap in r²SCAN+rVV10 is usually too narrow, but the 4f levels that are left out, above all Pr's and Tb's, can really lie inside a wide gap, and make the real one narrower still."], "structure": {"cell": {"a": 7.008, "c": 12.86}, "sites": [["K", "2b", 0, 0, 0], ["Ca", "2c", "1/3", "2/3", 0.25], ["Dy", "2d", "2/3", "1/3", 0.25], ["Cl", "12i", 0.0096, 0.3729, 0.6335]], "relaxed_in": "r²SCAN+rVV10", "starting_structure": "a calculated one from the Alexandria database"}, "values": {"refractive_index_at_long_wavelengths": 1.64, "electronic_permittivity": 2.69, "refractive_index_at_589_nm": 1.66, "refractive_index_at_589_nm_by_polarisation": {"across c": 1.67, "along c": 1.65}, "birefringence_at_long_wavelengths": 0.016, "birefringence_at_589_nm": 0.017, "abbe_number": 44, "onset_of_direct_absorption_at_1_per_μm_eV": 6.9, "onset_above_band_gap_eV": 0.09, "onset_of_direct_absorption_at_10_per_μm_eV": 7.01, "direct_absorption_at_589_nm_per_μm": 0, "efficiency_of_an_ideal_solar_cell_0.5_μm_thick_by_direct_absorption_percent": 0.0}, "ground_state": {"method": "r²SCAN+rVV10", "program": "our DFT code", "energy_above_hull_meV_per_atom": 23, "magnetic_order_without_4f_moments": "none"}, "notes_on_the_results": {"notes": ["Every transition is moved up by 0.92 eV, which makes the least direct gap 6.86 eV, as in HSE06. The band gap in HSE06 is 6.81 eV, and without phonons nothing is absorbed between the two.", "The transition across r²SCAN+rVV10's least direct gap, at M, is forbidden or nearly so: its Kane energy 2|p|²/m is under 0.01 eV. The first transition at that point whose mean Kane energy is 1 eV or more lies 0.44 eV higher.", "The polarisations' onsets lie close together: their spread, from where one reaches 1 per μm to where all do, is 0.03 eV.", "Up to 14 eV, the mean ε₂, smoothed by 0.1 eV, has peaks of 4.5 at 7.5 eV, 2.9 at 8.6 eV and 4.6 at 9.6 eV."]}, "run_times": {"this_property": ["Our DFT code, HSE06 single point with band energies (18 atoms, 12 k-points, bands at 4 k-points): 1.9 min on 16 vCPUs (Intel Xeon).", "Our DFT code, r²SCAN+rVV10 single point with independent-particle optics (18 atoms, 48 k-points, 196 bands, k·p interpolation between the k-points): 1.7 min on 4 vCPUs (Intel Xeon).", "Our DFT code, r²SCAN+rVV10 single point with independent-particle optics (18 atoms, 48 k-points, 1 k-point for the optics, 79 empty bands): 51 s on 4 vCPUs (Intel Xeon).", "Together these used 40 vCPU-minutes."]}}